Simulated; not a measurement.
{"formula": "LaIr2Si2", "space_group": "P4/nmm", "property": "Bader charges", "method": {"name": "r²SCAN, with Bader's analysis of the density", "program": "our DFT code", "known_error": "In our tests on over 100 crystals, our DFT code's and VASP's mean charges of an element differed by 0.01 e in the median, and by about 0.3 e at most, in perchlorates, where our DFT code's match a calculation with all the electrons."}, "notes": ["Sites are numbered by element in the order of the structure's list, and are given only where an element's atoms differ by 0.05 e or more.", "A Bader charge is not an oxidation state: in a salt it's usually smaller, and in an alloy it also counts how the atoms share the space.", "Our own script averages the atoms' charges, and gives any maximum of the density on a bond between two like atoms of a non-metal or metalloid to those atoms.", "Electrons between the atoms, as in an electride, count as an atom's unless the density has a maximum there.", "The values leave out spin–orbit coupling.", "The remaining notes are on the crystal's structure and ground state.", "A real form can lie above another if it is made at high pressure or temperature. DFT can also misrank two forms, as r²SCAN puts rutile above anatase, and hcp Co above bcc."], "structure": {"origin_choice": 2, "cell": {"a": 4.202, "c": 9.97}, "sites": [["La", "2c", 0.25, 0.25, 0.2565], ["Ir", "2a", 0.75, 0.25, 0], ["Ir", "2c", 0.25, 0.25, 0.6263], ["Si", "2b", 0.75, 0.25, 0.5], ["Si", "2c", 0.25, 0.25, 0.873]], "relaxed_in": "r²SCAN", "starting_structure": "a calculated one from the Materials Project"}, "values": {"mean_charges_e": {"La": 1.61, "Ir": -1.65, "Si": 0.84}, "charges_of_unlike_sites_e": {"Ir1": -1.33, "Ir2": -1.97}, "mean_basin_volumes_Å3": {"La": 19.2, "Ir": 22.8, "Si": 11.6}}, "ground_state": {"method": "r²SCAN", "program": "our DFT code", "energy_above_hull_meV_per_atom": 22, "magnetic_order": "none"}, "notes_on_the_results": {"notes": ["The remaining notes are on the crystal's structure and ground state.", "The crystal lies 22 meV per atom above another structure of this formula, a measured one (COD 1539359) in space group I4/mmm."]}, "run_times": {"this_property": ["Our DFT code, r²SCAN single point with Bader charges (10 atoms, 486 k-points): 45 s on 4 vCPUs (AMD EPYC)."]}}